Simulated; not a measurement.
{"formula": "LaPdBi", "space_group": "F-43m", "property": "relaxed structure and ground state", "method": {"name": "rev-vdW-DF2", "program": "VASP 6.6.1", "in_general": "The crystal is relaxed with density functional theory in VASP, a plane-wave PAW code, using rev-vdW-DF2, a nonlocal van der Waals functional, with spin. DFT starts from a learned potential's guess (PET-MAD or PET-OMat) where that lies near the starting structure, and from the starting structure too where the guess goes far. A few collinear magnetic orders are tried wherever a moment survives, and the relaxation keeps the starting symmetry unless such an order lowers it. All this is at 0 K, for perfectly ordered crystals, without zero-point energy, spin–orbit coupling or a Hubbard U. VASP gives the energies, forces and stresses, and our own optimiser moves the atoms and the cell, with the stress corrected for the finite cutoff.", "caveats": ["Spin–orbit coupling, which is left out, may narrow or close this gap. In our tests on 266 insulators with bismuth, pooled over methods from PBE and r²SCAN to hybrids and G₀W₀, it took 0.45 eV off the gap in the median, and up to 1.7."]}, "structure": {"cell": {"a": 6.906}, "sites": [["La", "4a", 0, 0, 0], ["Pd", "4c", 0.25, 0.25, 0.25], ["Bi", "4b", 0.5, 0.5, 0.5]], "relaxed_in": "rev-vdW-DF2", "starting_structure": "a calculated one from the Materials Project", "before_relaxation": {"space_group": "F-43m", "cell": {"a": 6.925}, "sites": [["La", "4a", 0, 0, 0], ["Pd", "4c", 0.25, 0.25, 0.25], ["Bi", "4b", 0.5, 0.5, 0.5]]}}, "values": {"volume_Å3_per_atom": 27.44, "density_g_per_cm3": 9.16, "formation_energy_eV_per_atom": -0.981, "band_gap_eV": 0.27, "least_direct_gap_eV": 0.3, "magnetic_order": "none"}, "notes_on_the_results": {"notes": ["Relaxed LaPdBi: space group F-43m, 3 atoms in the primitive cell, 27.44 Å³ per atom, 9.16 g/cm³", "Neighbours: La has 4 Pd at 2.99 Å and 6 Bi at 3.45 Å. Pd has 4 La at 2.99 Å and 4 Bi at 2.99 Å. Bi has 4 Pd at 2.99 Å and 6 La at 3.45 Å.", "Formation energy: −0.981 eV per atom, from double hcp La (space group P6_3/mmc), fcc Pd (space group Fm-3m, ferromagnetic in rev-vdW-DF2, unlike the real metal) and rhombohedral Bi (space group R-3m).", "Magnetism: no moments survive from a start with parallel spins.", "Band gap (rev-vdW-DF2): 0.27 eV, indirect, from Γ to a point near k = (0.73, 0, 0). The least direct gap is 0.30 eV, at Γ. Spin–orbit coupling, which is left out, may narrow or close this gap. In our tests on 266 insulators with bismuth, pooled over methods from PBE and r²SCAN to hybrids and G₀W₀, it took 0.45 eV off the gap in the median, and up to 1.7. Here k is in the reciprocal axes of the conventional cell."]}, "run_times": {"this_calculation": ["VASP, rev-vdW-DF2 single point, 2 runs (3 atoms): 24 s (4×4×4 k-mesh, spin-polarised, light settings) and 31 s (6×6×6 k-mesh) on 16 vCPUs.", "The learned potential PET-OMat, finite-difference Hessian to precondition DFT's relaxation (3 atoms): 9 s on 4 vCPUs (Intel Xeon).", "VASP, rev-vdW-DF2 relaxation (3 atoms, 5×5×5 k-mesh, 3 steps): 54 s on 16 vCPUs (Intel Xeon).", "VASP, rev-vdW-DF2 single point with band energies (3 atoms, 6×6×6 k-mesh, bands at 79 k-points): 48 s on 16 vCPUs (Intel Xeon).", "Together these used 42 vCPU-minutes."]}}